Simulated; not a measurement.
{"material": "amorphous Lu₀.₆La₀.₄O₁.₅ on 4H-SiC", "family": "amorphous insulators on GaN and silicon carbide", "design": {"channel": "4H-SiC", "host": "Lu", "guest": "La", "share": 0.4, "nitrogen": 0}, "what": "one periodic stack of partly crystallised Lu₀.₆La₀.₄O₁.₅ and 4H-SiC(0001), with two interfaces", "formula": "La14Lu22C120H24O66Si120", "method": "Quenched from the melt with the learned potential PET-MAD, and partly relaxed in r²SCAN with the channel's inner planes held. The barriers use this stack's line-up, HSE06 edges for the channel, and dielectric-dependent PBE0 edges for the vibrating glass. The channel is two mirrored halves, whose backs are capped with hydrogen and face each other across a gap.", "check_against_measurements": {"summary": "Barriers for holes were compared with 18 photoemission values from three groups, mostly of simple oxides on GaN. A change of insulator within one group's values was 0.63 eV off, against 1.03 eV for predicting no change, but among the metal oxides alone it was hardly better than predicting no change. Barriers for electrons failed the same check (1.6 eV off, no better than no change), and oxynitrides, the interface's own dipole and the other properties are unchecked.", "properties": {"barrier for holes": {"bar": "missed, with an error in a change of 0.63 eV, where 0.5 was allowed and predicting no change gives 1.03", "least_change_taken_as_resolved": "0.65 eV"}}, "failed": {"barrier for electrons": "an error in a change of 1.63 eV, against a bar of 0.50 and 1.60 for predicting no change"}}, "known_limit": "Against 12 measured cases on GaN and SiC, ten of this method's conduction edges were within about 0.8 eV, as often high as low. MgO's was about 3 eV too low, and that of an oxide of Al and Ti 1.5 eV too high. So a change in the barrier for electrons between insulators was no better than predicting none.", "caveats": ["By our own rule, a cell is partly crystallised if its cations' strongest Bragg peak is over half a perfect crystal's. Glassy ones have 0.15 to 0.4 of it, and some lie between.", "The hybrid's gaps of these glasses can miss those of real films by about 2 eV either way. Silica's is 9.9 eV against a measured 8.9 (Afanas'ev and Stesmans, 2000), and MgO's barriers on GaN are 2.3 eV for holes and 0.1 for electrons, against a measured 1.2 and 2.8 (Supardan and colleagues, 2019)."], "caution": "Some of these results are doubtful; see the notes after them.", "quench_ps": 13.8, "partly_crystallised": true, "strongest_bragg_peak_of_the_cations": 0.589, "barriers_ev": {"electrons": 0.114, "holes": 2.057}, "r2scan_gap_at_one_k_point_ev": 1.832, "largest_force_left_ev_angstrom": 0.124, "structure_from_learned_potential": {"lattice_angstrom": [[9.228, 5.328, 0.0], [-9.228, 5.328, 0.0], [0.0, 0.0, 45.288]], "sites_fractional": [["Si", 0.0035, 0.5041, 0.6049], ["Si", 0.1653, 0.8337, 0.6013], ["Si", 0.9974, 0.9971, 0.6051], ["Si", 0.1674, 0.3391, 0.6059], ["Si", 0.3355, 0.673, 0.6048], ["Si", 0.3291, 0.1662, 0.6068], ["Si", 0.5013, 0.5004, 0.6064], ["Si", 0.6671, 0.8366, 0.6058], ["Si", 0.4998, 0.0008, 0.6054], ["Si", 0.6684, 0.332, 0.6066], ["Si", 0.8315, 0.6618, 0.6061], ["Si", 0.8362, 0.1698, 0.6061], ["C", 0.1685, 0.6686, 0.5898], ["C", 0.3334, 0.0033, 0.5912], ["C", 0.1649, 0.1679, 0.592], ["C", 0.3358, 0.5037, 0.5919], ["C", 0.5015, 0.8362, 0.5908], ["C", 0.4993, 0.332, 0.5926], ["C", 0.6666, 0.6672, 0.5921], ["C", 0.8339, 0.0015, 0.5913], ["C", 0.6674, 0.167, 0.5916], ["C", 0.833, 0.4981, 0.5913], ["C", 0.9966, 0.8308, 0.5908], ["C", 0.0016, 0.3363, 0.5912], ["Si", 0.1669, 0.667, 0.5488], ["Si", 0.3334, 0.0008, 0.5494], ["Si", 0.1663, 0.1671, 0.5501], ["Si", 0.3339, 0.5006, 0.55], ["Si", 0.5006, 0.8339, 0.5495], ["Si", 0.4999, 0.333, 0.5503], ["Si", 0.6664, 0.6666, 0.5501], ["Si", 0.8333, 0.0004, 0.5498], ["Si", 0.6669, 0.1669, 0.55], ["Si", 0.8327, 0.4992, 0.5498], ["Si", 0.9991, 0.8326, 0.5493], ["Si", 0.0001, 0.3336, 0.5498], ["C", 0.1667, 0.5, 0.5357], ["C", 0.3333, 0.8333, 0.5357], ["C", 0.1667, 1.0, 0.5357], ["C", 0.3333, 0.3333, 0.5357], ["C", 0.5, 0.6667, 0.5357], ["C", 0.5, 0.1667, 0.5357], ["C", 0.6667, 0.5, 0.5357], ["C", 0.8333, 0.8333, 0.5357], ["C", 0.6667, 1.0, 0.5357], ["C", 0.8333, 0.3333, 0.5357], ["C", 0.0, 0.6667, 0.5357], ["C", 0.0, 0.1667, 0.5357], ["Si", 0.1667, 0.5, 0.4939], ["Si", 0.3333, 0.8333, 0.4939], ["Si", 0.1667, 1.0, 0.4939], ["Si", 0.3333, 0.3333, 0.4939], ["Si", 0.5, 0.6667, 0.4939], ["Si", 0.5, 0.1667, 0.4939], ["Si", 0.6667, 0.5, 0.4939], ["Si", 0.8333, 0.8333, 0.4939], ["Si", 0.6667, 1.0, 0.4939], ["Si", 0.8333, 0.3333, 0.4939], ["Si", 0.0, 0.6667, 0.4939], ["Si", 0.0, 0.1667, 0.4939], ["C", 0.1667, 0.6667, 0.48], ["C", 0.3333, 0.0, 0.48], ["C", 0.1667, 0.1667, 0.48], ["C", 0.3333, 0.5, 0.48], ["C", 0.5, 0.8333, 0.48], ["C", 0.5, 0.3333, 0.48], ["C", 0.6667, 0.6667, 0.48], ["C", 0.8333, 0.0, 0.48], ["C", 0.6667, 0.1667, 0.48], ["C", 0.8333, 0.5, 0.48], ["C", 0.0, 0.8333, 0.48], ["C", 0.0, 0.3333, 0.48], ["Si", 0.1667, 0.6667, 0.4383], ["Si", 0.3333, 0.0, 0.4383], ["Si", 0.1667, 0.1667, 0.4383], ["Si", 0.3333, 0.5, 0.4383], ["Si", 0.5, 0.8333, 0.4383], ["Si", 0.5, 0.3333, 0.4383], ["Si", 0.6667, 0.6667, 0.4383], ["Si", 0.8333, 0.0, 0.4383], ["Si", 0.6667, 0.1667, 0.4383], ["Si", 0.8333, 0.5, 0.4383], ["Si", 0.0, 0.8333, 0.4383], ["Si", 0.0, 0.3333, 0.4383], ["C", 1.0, 0.5, 0.4245], ["C", 0.1667, 0.8333, 0.4245], ["C", 0.0, 0.0, 0.4245], ["C", 0.1667, 0.3333, 0.4245], ["C", 0.3333, 0.6667, 0.4245], ["C", 0.3333, 0.1667, 0.4245], ["C", 0.5, 0.5, 0.4245], ["C", 0.6667, 0.8333, 0.4245], ["C", 0.5, 1.0, 0.4245], ["C", 0.6667, 0.3333, 0.4245], ["C", 0.8333, 0.6667, 0.4245], ["C", 0.8333, 0.1667, 0.4245], ["Si", 1.0, 0.5, 0.3827], ["Si", 0.1667, 0.8333, 0.3827], ["Si", 0.0, 0.0, 0.3827], ["Si", 0.1667, 0.3333, 0.3827], ["Si", 0.3333, 0.6667, 0.3827], ["Si", 0.3333, 0.1667, 0.3827], ["Si", 0.5, 0.5, 0.3827], ["Si", 0.6667, 0.8333, 0.3827], ["Si", 0.5, 1.0, 0.3827], ["Si", 0.6667, 0.3333, 0.3827], ["Si", 0.8333, 0.6667, 0.3827], ["Si", 0.8333, 0.1667, 0.3827], ["C", 0.1667, 0.6667, 0.3688], ["C", 0.3333, 0.0, 0.3688], ["C", 0.1667, 0.1667, 0.3688], ["C", 0.3333, 0.5, 0.3688], ["C", 0.5, 0.8333, 0.3688], ["C", 0.5, 0.3333, 0.3688], ["C", 0.6667, 0.6667, 0.3688], ["C", 0.8333, 0.0, 0.3688], ["C", 0.6667, 0.1667, 0.3688], ["C", 0.8333, 0.5, 0.3688], ["C", 0.0, 0.8333, 0.3688], ["C", 0.0, 0.3333, 0.3688], ["H", 0.1667, 0.6667, 0.3452], ["H", 0.3333, 0.0, 0.3452], ["H", 0.1667, 0.1667, 0.3452], ["H", 0.3333, 0.5, 0.3452], ["H", 0.5, 0.8333, 0.3452], ["H", 0.5, 0.3333, 0.3452], ["H", 0.6667, 0.6667, 0.3452], ["H", 0.8333, 0.0, 0.3452], ["H", 0.6667, 0.1667, 0.3452], ["H", 0.8333, 0.5, 0.3452], ["H", 0.0, 0.8333, 0.3452], ["H", 0.0, 0.3333, 0.3452], ["Si", 0.9959, 0.4986, 0.0011], ["Si", 0.1688, 0.8369, 0.0014], ["Si", 0.0003, 0.0011, 0.0], ["Si", 0.1655, 0.3329, 0.9993], ["Si", 0.3276, 0.6643, 0.9996], ["Si", 0.3324, 0.1712, 1.0], ["Si", 0.4971, 0.5022, 0.9989], ["Si", 0.6639, 0.8348, 0.9993], ["Si", 0.5041, 0.003, 0.0013], ["Si", 0.6652, 0.3342, 0.9998], ["Si", 0.8316, 0.6675, 0.0009], ["Si", 0.8367, 0.1709, 0.9986], ["C", 0.1633, 0.6673, 0.0141], ["C", 0.3354, 0.0042, 0.0137], ["C", 0.1656, 0.1674, 0.0139], ["C", 0.3308, 0.4996, 0.0135], ["C", 0.497, 0.8321, 0.0137], ["C", 0.4992, 0.3358, 0.0134], ["C", 0.6651, 0.6685, 0.0135], ["C", 0.8328, 0.0016, 0.0129], ["C", 0.67, 0.17, 0.014], ["C", 0.8307, 0.5005, 0.0142], ["C", 0.0002, 0.8346, 0.014], ["C", 0.0008, 0.3346, 0.0139], ["Si", 0.1661, 0.6666, 0.0558], ["Si", 0.3338, 0.001, 0.0557], ["Si", 0.1665, 0.167, 0.0556], ["Si", 0.3329, 0.4998, 0.0553], ["Si", 0.4996, 0.8327, 0.0555], ["Si", 0.4998, 0.3339, 0.0553], ["Si", 0.6661, 0.6669, 0.0554], ["Si", 0.8331, 0.0004, 0.0551], ["Si", 0.6678, 0.1675, 0.0556], ["Si", 0.8326, 0.4998, 0.0558], ["Si", 0.9999, 0.8336, 0.0558], ["Si", 0.0002, 0.3333, 0.0556], ["C", 0.1667, 0.5, 0.0694], ["C", 0.3333, 0.8333, 0.0694], ["C", 0.1667, 1.0, 0.0694], ["C", 0.3333, 0.3333, 0.0694], ["C", 0.5, 0.6667, 0.0694], ["C", 0.5, 0.1667, 0.0694], ["C", 0.6667, 0.5, 0.0694], ["C", 0.8333, 0.8333, 0.0694], ["C", 0.6667, 1.0, 0.0694], ["C", 0.8333, 0.3333, 0.0694], ["C", 0.0, 0.6667, 0.0694], ["C", 0.0, 0.1667, 0.0694], ["Si", 0.1667, 0.5, 0.1112], ["Si", 0.3333, 0.8333, 0.1112], ["Si", 0.1667, 1.0, 0.1112], ["Si", 0.3333, 0.3333, 0.1112], ["Si", 0.5, 0.6667, 0.1112], ["Si", 0.5, 0.1667, 0.1112], ["Si", 0.6667, 0.5, 0.1112], ["Si", 0.8333, 0.8333, 0.1112], ["Si", 0.6667, 1.0, 0.1112], ["Si", 0.8333, 0.3333, 0.1112], ["Si", 0.0, 0.6667, 0.1112], ["Si", 0.0, 0.1667, 0.1112], ["C", 0.1667, 0.6667, 0.1251], ["C", 0.3333, 0.0, 0.1251], ["C", 0.1667, 0.1667, 0.1251], ["C", 0.3333, 0.5, 0.1251], ["C", 0.5, 0.8333, 0.1251], ["C", 0.5, 0.3333, 0.1251], ["C", 0.6667, 0.6667, 0.1251], ["C", 0.8333, 0.0, 0.1251], ["C", 0.6667, 0.1667, 0.1251], ["C", 0.8333, 0.5, 0.1251], ["C", 0.0, 0.8333, 0.1251], ["C", 0.0, 0.3333, 0.1251], ["Si", 0.1667, 0.6667, 0.1668], ["Si", 0.3333, 0.0, 0.1668], ["Si", 0.1667, 0.1667, 0.1668], ["Si", 0.3333, 0.5, 0.1668], ["Si", 0.5, 0.8333, 0.1668], ["Si", 0.5, 0.3333, 0.1668], ["Si", 0.6667, 0.6667, 0.1668], ["Si", 0.8333, 0.0, 0.1668], ["Si", 0.6667, 0.1667, 0.1668], ["Si", 0.8333, 0.5, 0.1668], ["Si", 0.0, 0.8333, 0.1668], ["Si", 0.0, 0.3333, 0.1668], ["C", 1.0, 0.5, 0.1806], ["C", 0.1667, 0.8333, 0.1806], ["C", 0.0, 0.0, 0.1806], ["C", 0.1667, 0.3333, 0.1806], ["C", 0.3333, 0.6667, 0.1806], ["C", 0.3333, 0.1667, 0.1806], ["C", 0.5, 0.5, 0.1806], ["C", 0.6667, 0.8333, 0.1806], ["C", 0.5, 1.0, 0.1806], ["C", 0.6667, 0.3333, 0.1806], ["C", 0.8333, 0.6667, 0.1806], ["C", 0.8333, 0.1667, 0.1806], ["Si", 1.0, 0.5, 0.2224], ["Si", 0.1667, 0.8333, 0.2224], ["Si", 0.0, 0.0, 0.2224], ["Si", 0.1667, 0.3333, 0.2224], ["Si", 0.3333, 0.6667, 0.2224], ["Si", 0.3333, 0.1667, 0.2224], ["Si", 0.5, 0.5, 0.2224], ["Si", 0.6667, 0.8333, 0.2224], ["Si", 0.5, 1.0, 0.2224], ["Si", 0.6667, 0.3333, 0.2224], ["Si", 0.8333, 0.6667, 0.2224], ["Si", 0.8333, 0.1667, 0.2224], ["C", 0.1667, 0.6667, 0.2363], ["C", 0.3333, 0.0, 0.2363], ["C", 0.1667, 0.1667, 0.2363], ["C", 0.3333, 0.5, 0.2363], ["C", 0.5, 0.8333, 0.2363], ["C", 0.5, 0.3333, 0.2363], ["C", 0.6667, 0.6667, 0.2363], ["C", 0.8333, 0.0, 0.2363], ["C", 0.6667, 0.1667, 0.2363], ["C", 0.8333, 0.5, 0.2363], ["C", 0.0, 0.8333, 0.2363], ["C", 0.0, 0.3333, 0.2363], ["H", 0.1667, 0.6667, 0.2599], ["H", 0.3333, 0.0, 0.2599], ["H", 0.1667, 0.1667, 0.2599], ["H", 0.3333, 0.5, 0.2599], ["H", 0.5, 0.8333, 0.2599], ["H", 0.5, 0.3333, 0.2599], ["H", 0.6667, 0.6667, 0.2599], ["H", 0.8333, 0.0, 0.2599], ["H", 0.6667, 0.1667, 0.2599], ["H", 0.8333, 0.5, 0.2599], ["H", 0.0, 0.8333, 0.2599], ["H", 0.0, 0.3333, 0.2599], ["O", 0.1375, 0.582, 0.7976], ["Lu", 0.905, 0.0991, 0.7408], ["Lu", 0.347, 0.0156, 0.9394], ["O", 0.6969, 0.0196, 0.8498], ["La", 0.2507, 0.8312, 0.6693], ["La", 0.6464, 0.5065, 0.9284], ["O", 0.8365, 0.6702, 0.9644], ["La", 0.0439, 0.0352, 0.8032], ["O", 0.1779, 0.8452, 0.9642], ["O", 0.4292, 0.9964, 0.6987], ["O", 0.4456, 0.0073, 0.799], ["Lu", 0.45, 0.0099, 0.7439], ["O", 0.6605, 0.8357, 0.963], ["O", 0.1071, 0.1235, 0.8499], ["O", 0.8645, 0.2701, 0.9016], ["O", 0.8401, 0.175, 0.6416], ["O", 0.6419, 0.7274, 0.9041], ["O", 0.337, 0.2839, 0.8028], ["O", 0.1294, 0.5966, 0.9094], ["O", 0.3171, 0.1619, 0.6432], ["Lu", 0.9611, 0.3509, 0.7948], ["O", 0.496, 0.5054, 0.9631], ["O", 0.9479, 0.0164, 0.904], ["Lu", 0.9374, 0.1592, 0.8704], ["O", 0.4791, 0.2201, 0.7505], ["O", 0.1716, 0.3481, 0.6419], ["O", 0.6353, 0.4969, 0.7838], ["Lu", 0.1477, 0.156, 0.9308], ["O", 0.292, 0.4754, 0.8369], ["La", 0.4599, 0.7588, 0.9253], ["O", 0.6694, 0.3318, 0.643], ["O", 0.1579, 0.3204, 0.9631], ["La", 0.3015, 0.3036, 0.7463], ["O", 0.5856, 0.567, 0.8407], ["O", 0.6646, 0.3349, 0.9635], ["O", 0.831, 0.6541, 0.6416], ["O", 0.5756, 0.7805, 0.8018], ["O", 0.9448, 0.551, 0.7414], ["Lu", 0.6294, 0.7775, 0.8561], ["Lu", 0.595, 0.7654, 0.7467], ["Lu", 0.116, 0.1682, 0.668], ["O", 0.9856, 0.4935, 0.9647], ["O", 0.2462, 0.8168, 0.7525], ["Lu", 0.0526, 0.3885, 0.9311], ["O", 0.7596, 0.2615, 0.7095], ["O", 0.2407, 0.0497, 0.9036], ["O", 0.0036, 0.9982, 0.9637], ["O", 0.4234, 0.7567, 0.8717], ["O", 0.5142, 0.0113, 0.9653], ["O", 0.8508, 0.8443, 0.839], ["La", 0.67, 0.0533, 0.6774], ["O", 0.3331, 0.687, 0.6404], ["O", 0.6689, 0.8437, 0.6415], ["Lu", 0.0278, 0.6725, 0.9386], ["O", 0.2156, 0.8315, 0.8471], ["Lu", 0.6604, 0.0138, 0.8001], ["Lu", 0.163, 0.572, 0.7451], ["O", 0.3829, 0.5625, 0.7554], ["Lu", 0.2175, 0.8065, 0.7996], ["La", 0.8893, 0.4918, 0.6795], ["O", 0.8186, 0.8526, 0.7456], ["La", 0.1695, 0.5803, 0.8569], ["Lu", 0.5033, 0.3303, 0.6704], ["La", 0.3346, 0.3158, 0.8581], ["Lu", 0.5304, 0.2613, 0.7984], ["O", 0.0188, 0.7744, 0.6908], ["La", 0.8042, 0.8002, 0.6761], ["O", 0.31, 0.6558, 0.9641], ["O", 0.0995, 0.0786, 0.7521], ["La", 0.0343, 0.87, 0.8715], ["O", 0.1569, 0.3148, 0.8987], ["O", 0.0647, 0.3361, 0.7527], ["O", 0.9513, 0.3359, 0.8428], ["O", 0.9959, 0.9838, 0.6409], ["O", 0.4884, 0.9962, 0.641], ["O", 0.017, 0.8033, 0.7953], ["O", 0.9227, 0.0658, 0.6953], ["Lu", 0.7173, 0.3848, 0.7411], ["O", 0.6408, 0.3245, 0.9037], ["Lu", 0.7721, 0.3567, 0.8649], ["Lu", 0.4505, 0.5425, 0.8021], ["O", 0.5589, 0.2456, 0.8446], ["La", 0.0066, 0.8026, 0.7402], ["Lu", 0.8286, 0.8518, 0.9343], ["Lu", 0.7955, 0.6407, 0.8173], ["O", 0.6657, 0.4737, 0.702], ["O", 0.8474, 0.1854, 0.9624], ["O", 0.7395, 0.2783, 0.7857], ["O", 0.8858, 0.5717, 0.8501], ["O", 0.9044, 0.7213, 0.9102], ["O", 0.5031, 0.0005, 0.9108], ["La", 0.4571, 0.9952, 0.8613], ["O", 0.0218, 0.5254, 0.64], ["O", 0.5007, 0.4936, 0.6429], ["O", 0.8892, 0.1168, 0.7916], ["O", 0.3245, 0.1708, 0.9632], ["La", 0.3694, 0.5665, 0.678], ["O", 0.6363, 0.9825, 0.7511], ["Lu", 0.6873, 0.1873, 0.9335], ["O", 0.3101, 0.3135, 0.6949], ["O", 0.5775, 0.7617, 0.7007], ["O", 0.2008, 0.6161, 0.6992]]}, "structure_after_r2scan": {"lattice_angstrom": [[9.228, 5.328, 0.0], [-9.228, 5.328, 0.0], [0.0, 0.0, 45.288]], "sites_fractional": [["Si", 0.0026, 0.5032, 0.6048], ["Si", 0.1649, 0.8324, 0.5954], ["Si", 0.9977, 0.9963, 0.605], ["Si", 0.1665, 0.3374, 0.6057], ["Si", 0.3376, 0.6712, 0.6047], ["Si", 0.3285, 0.1654, 0.6067], ["Si", 0.5012, 0.4988, 0.6063], ["Si", 0.6684, 0.8356, 0.6059], ["Si", 0.5004, 0.9985, 0.6055], ["Si", 0.6683, 0.3306, 0.6062], ["Si", 0.83, 0.6589, 0.606], ["Si", 0.8357, 0.1688, 0.6063], ["C", 0.1695, 0.668, 0.5898], ["C", 0.3327, 0.0012, 0.5915], ["C", 0.1647, 0.1668, 0.592], ["C", 0.3354, 0.5018, 0.5919], ["C", 0.5024, 0.8349, 0.5908], ["C", 0.4991, 0.3305, 0.5925], ["C", 0.6667, 0.6661, 0.5921], ["C", 0.8347, 0.0009, 0.5914], ["C", 0.6666, 0.1652, 0.5917], ["C", 0.8329, 0.4969, 0.5912], ["C", 0.9961, 0.829, 0.5908], ["C", 0.0012, 0.3358, 0.5914], ["Si", 0.1671, 0.6661, 0.5481], ["Si", 0.3341, 0.0011, 0.5487], ["Si", 0.1662, 0.1674, 0.5501], ["Si", 0.3343, 0.5004, 0.55], ["Si", 0.5014, 0.8337, 0.5497], ["Si", 0.4997, 0.3329, 0.5504], ["Si", 0.6661, 0.6661, 0.5503], ["Si", 0.8335, 0.0007, 0.55], ["Si", 0.6672, 0.1663, 0.5501], ["Si", 0.8322, 0.4984, 0.5498], ["Si", 0.9981, 0.8322, 0.5485], ["Si", 0.9996, 0.3331, 0.5499], ["C", 0.1667, 0.5, 0.5357], ["C", 0.3333, 0.8333, 0.5357], ["C", 0.1667, 1.0, 0.5357], ["C", 0.3333, 0.3333, 0.5357], ["C", 0.5, 0.6667, 0.5357], ["C", 0.5, 0.1667, 0.5357], ["C", 0.6667, 0.5, 0.5357], ["C", 0.8333, 0.8333, 0.5357], ["C", 0.6667, 1.0, 0.5357], ["C", 0.8333, 0.3333, 0.5357], ["C", 0.0, 0.6667, 0.5357], ["C", 0.0, 0.1667, 0.5357], ["Si", 0.1667, 0.5, 0.4939], ["Si", 0.3333, 0.8333, 0.4939], ["Si", 0.1667, 1.0, 0.4939], ["Si", 0.3333, 0.3333, 0.4939], ["Si", 0.5, 0.6667, 0.4939], ["Si", 0.5, 0.1667, 0.4939], ["Si", 0.6667, 0.5, 0.4939], ["Si", 0.8333, 0.8333, 0.4939], ["Si", 0.6667, 1.0, 0.4939], ["Si", 0.8333, 0.3333, 0.4939], ["Si", 0.0, 0.6667, 0.4939], ["Si", 0.0, 0.1667, 0.4939], ["C", 0.1667, 0.6667, 0.48], ["C", 0.3333, 0.0, 0.48], ["C", 0.1667, 0.1667, 0.48], ["C", 0.3333, 0.5, 0.48], ["C", 0.5, 0.8333, 0.48], ["C", 0.5, 0.3333, 0.48], ["C", 0.6667, 0.6667, 0.48], ["C", 0.8333, 0.0, 0.48], ["C", 0.6667, 0.1667, 0.48], ["C", 0.8333, 0.5, 0.48], ["C", 0.0, 0.8333, 0.48], ["C", 0.0, 0.3333, 0.48], ["Si", 0.1667, 0.6667, 0.4383], ["Si", 0.3333, 0.0, 0.4383], ["Si", 0.1667, 0.1667, 0.4383], ["Si", 0.3333, 0.5, 0.4383], ["Si", 0.5, 0.8333, 0.4383], ["Si", 0.5, 0.3333, 0.4383], ["Si", 0.6667, 0.6667, 0.4383], ["Si", 0.8333, 0.0, 0.4383], ["Si", 0.6667, 0.1667, 0.4383], ["Si", 0.8333, 0.5, 0.4383], ["Si", 0.0, 0.8333, 0.4383], ["Si", 0.0, 0.3333, 0.4383], ["C", 1.0, 0.5, 0.4245], ["C", 0.1667, 0.8333, 0.4245], ["C", 0.0, 0.0, 0.4245], ["C", 0.1667, 0.3333, 0.4245], ["C", 0.3333, 0.6667, 0.4245], ["C", 0.3333, 0.1667, 0.4245], ["C", 0.5, 0.5, 0.4245], ["C", 0.6667, 0.8333, 0.4245], ["C", 0.5, 1.0, 0.4245], ["C", 0.6667, 0.3333, 0.4245], ["C", 0.8333, 0.6667, 0.4245], ["C", 0.8333, 0.1667, 0.4245], ["Si", 1.0, 0.5, 0.3827], ["Si", 0.1667, 0.8333, 0.3827], ["Si", 0.0, 0.0, 0.3827], ["Si", 0.1667, 0.3333, 0.3827], ["Si", 0.3333, 0.6667, 0.3827], ["Si", 0.3333, 0.1667, 0.3827], ["Si", 0.5, 0.5, 0.3827], ["Si", 0.6667, 0.8333, 0.3827], ["Si", 0.5, 1.0, 0.3827], ["Si", 0.6667, 0.3333, 0.3827], ["Si", 0.8333, 0.6667, 0.3827], ["Si", 0.8333, 0.1667, 0.3827], ["C", 0.1667, 0.6667, 0.3688], ["C", 0.3333, 0.0, 0.3688], ["C", 0.1667, 0.1667, 0.3688], ["C", 0.3333, 0.5, 0.3688], ["C", 0.5, 0.8333, 0.3688], ["C", 0.5, 0.3333, 0.3688], ["C", 0.6667, 0.6667, 0.3688], ["C", 0.8333, 0.0, 0.3688], ["C", 0.6667, 0.1667, 0.3688], ["C", 0.8333, 0.5, 0.3688], ["C", 0.0, 0.8333, 0.3688], ["C", 0.0, 0.3333, 0.3688], ["H", 0.1667, 0.6667, 0.3452], ["H", 0.3333, 0.0, 0.3452], ["H", 0.1667, 0.1667, 0.3452], ["H", 0.3333, 0.5, 0.3452], ["H", 0.5, 0.8333, 0.3452], ["H", 0.5, 0.3333, 0.3452], ["H", 0.6667, 0.6667, 0.3452], ["H", 0.8333, 0.0, 0.3452], ["H", 0.6667, 0.1667, 0.3452], ["H", 0.8333, 0.5, 0.3452], ["H", 0.0, 0.8333, 0.3452], ["H", 0.0, 0.3333, 0.3452], ["Si", 0.9962, 0.496, 0.0015], ["Si", 0.1681, 0.8352, 0.0017], ["Si", 0.0003, 0.9996, 0.0003], ["Si", 0.1663, 0.3315, 0.9992], ["Si", 0.3275, 0.6643, 1.0], ["Si", 0.3329, 0.1693, 0.9997], ["Si", 0.4979, 0.5021, 0.9985], ["Si", 0.6644, 0.8339, 0.9992], ["Si", 0.5042, 0.0021, 0.0016], ["Si", 0.6658, 0.3327, 0.9999], ["Si", 0.8322, 0.6656, 0.0011], ["Si", 0.837, 0.1695, 0.9988], ["C", 0.163, 0.666, 0.0144], ["C", 0.3351, 0.0027, 0.0139], ["C", 0.1664, 0.1662, 0.0138], ["C", 0.3315, 0.4991, 0.0133], ["C", 0.4977, 0.8316, 0.0138], ["C", 0.4994, 0.335, 0.013], ["C", 0.6657, 0.6676, 0.0134], ["C", 0.8329, 0.0005, 0.0129], ["C", 0.6703, 0.1689, 0.0141], ["C", 0.8311, 0.4988, 0.0144], ["C", 0.0, 0.8333, 0.0142], ["C", 0.0016, 0.3329, 0.014], ["Si", 0.1659, 0.6663, 0.0559], ["Si", 0.3337, 0.0008, 0.0557], ["Si", 0.1667, 0.1668, 0.0555], ["Si", 0.3329, 0.4995, 0.0551], ["Si", 0.4998, 0.8326, 0.0555], ["Si", 0.4997, 0.3337, 0.0551], ["Si", 0.6661, 0.6667, 0.0552], ["Si", 0.8331, 0.0002, 0.0551], ["Si", 0.6679, 0.1673, 0.0556], ["Si", 0.8325, 0.4995, 0.0558], ["Si", 0.9998, 0.8332, 0.0558], ["Si", 0.0003, 0.3329, 0.0556], ["C", 0.1667, 0.5, 0.0694], ["C", 0.3333, 0.8333, 0.0694], ["C", 0.1667, 1.0, 0.0694], ["C", 0.3333, 0.3333, 0.0694], ["C", 0.5, 0.6667, 0.0694], ["C", 0.5, 0.1667, 0.0694], ["C", 0.6667, 0.5, 0.0694], ["C", 0.8333, 0.8333, 0.0694], ["C", 0.6667, 1.0, 0.0694], ["C", 0.8333, 0.3333, 0.0694], ["C", 0.0, 0.6667, 0.0694], ["C", 0.0, 0.1667, 0.0694], ["Si", 0.1667, 0.5, 0.1112], ["Si", 0.3333, 0.8333, 0.1112], ["Si", 0.1667, 1.0, 0.1112], ["Si", 0.3333, 0.3333, 0.1112], ["Si", 0.5, 0.6667, 0.1112], ["Si", 0.5, 0.1667, 0.1112], ["Si", 0.6667, 0.5, 0.1112], ["Si", 0.8333, 0.8333, 0.1112], ["Si", 0.6667, 1.0, 0.1112], ["Si", 0.8333, 0.3333, 0.1112], ["Si", 0.0, 0.6667, 0.1112], ["Si", 0.0, 0.1667, 0.1112], ["C", 0.1667, 0.6667, 0.1251], ["C", 0.3333, 0.0, 0.1251], ["C", 0.1667, 0.1667, 0.1251], ["C", 0.3333, 0.5, 0.1251], ["C", 0.5, 0.8333, 0.1251], ["C", 0.5, 0.3333, 0.1251], ["C", 0.6667, 0.6667, 0.1251], ["C", 0.8333, 0.0, 0.1251], ["C", 0.6667, 0.1667, 0.1251], ["C", 0.8333, 0.5, 0.1251], ["C", 0.0, 0.8333, 0.1251], ["C", 0.0, 0.3333, 0.1251], ["Si", 0.1667, 0.6667, 0.1668], ["Si", 0.3333, 0.0, 0.1668], ["Si", 0.1667, 0.1667, 0.1668], ["Si", 0.3333, 0.5, 0.1668], ["Si", 0.5, 0.8333, 0.1668], ["Si", 0.5, 0.3333, 0.1668], ["Si", 0.6667, 0.6667, 0.1668], ["Si", 0.8333, 0.0, 0.1668], ["Si", 0.6667, 0.1667, 0.1668], ["Si", 0.8333, 0.5, 0.1668], ["Si", 0.0, 0.8333, 0.1668], ["Si", 0.0, 0.3333, 0.1668], ["C", 1.0, 0.5, 0.1806], ["C", 0.1667, 0.8333, 0.1806], ["C", 0.0, 0.0, 0.1806], ["C", 0.1667, 0.3333, 0.1806], ["C", 0.3333, 0.6667, 0.1806], ["C", 0.3333, 0.1667, 0.1806], ["C", 0.5, 0.5, 0.1806], ["C", 0.6667, 0.8333, 0.1806], ["C", 0.5, 1.0, 0.1806], ["C", 0.6667, 0.3333, 0.1806], ["C", 0.8333, 0.6667, 0.1806], ["C", 0.8333, 0.1667, 0.1806], ["Si", 1.0, 0.5, 0.2224], ["Si", 0.1667, 0.8333, 0.2224], ["Si", 0.0, 0.0, 0.2224], ["Si", 0.1667, 0.3333, 0.2224], ["Si", 0.3333, 0.6667, 0.2224], ["Si", 0.3333, 0.1667, 0.2224], ["Si", 0.5, 0.5, 0.2224], ["Si", 0.6667, 0.8333, 0.2224], ["Si", 0.5, 1.0, 0.2224], ["Si", 0.6667, 0.3333, 0.2224], ["Si", 0.8333, 0.6667, 0.2224], ["Si", 0.8333, 0.1667, 0.2224], ["C", 0.1667, 0.6667, 0.2363], ["C", 0.3333, 0.0, 0.2363], ["C", 0.1667, 0.1667, 0.2363], ["C", 0.3333, 0.5, 0.2363], ["C", 0.5, 0.8333, 0.2363], ["C", 0.5, 0.3333, 0.2363], ["C", 0.6667, 0.6667, 0.2363], ["C", 0.8333, 0.0, 0.2363], ["C", 0.6667, 0.1667, 0.2363], ["C", 0.8333, 0.5, 0.2363], ["C", 0.0, 0.8333, 0.2363], ["C", 0.0, 0.3333, 0.2363], ["H", 0.1667, 0.6667, 0.2599], ["H", 0.3333, 0.0, 0.2599], ["H", 0.1667, 0.1667, 0.2599], ["H", 0.3333, 0.5, 0.2599], ["H", 0.5, 0.8333, 0.2599], ["H", 0.5, 0.3333, 0.2599], ["H", 0.6667, 0.6667, 0.2599], ["H", 0.8333, 0.0, 0.2599], ["H", 0.6667, 0.1667, 0.2599], ["H", 0.8333, 0.5, 0.2599], ["H", 0.0, 0.8333, 0.2599], ["H", 0.0, 0.3333, 0.2599], ["O", 0.1364, 0.5584, 0.7974], ["Lu", 0.9035, 0.0748, 0.7406], ["Lu", 0.3447, 0.0057, 0.9392], ["O", 0.6943, 0.9955, 0.8497], ["La", 0.2467, 0.8164, 0.6695], ["La", 0.647, 0.4951, 0.9288], ["O", 0.8384, 0.6657, 0.9646], ["La", 0.0506, 0.0222, 0.8035], ["O", 0.1756, 0.842, 0.9645], ["O", 0.4223, 0.9655, 0.6996], ["O", 0.4454, 0.9838, 0.7996], ["Lu", 0.4495, 0.9867, 0.7447], ["O", 0.6622, 0.8349, 0.9628], ["O", 0.1039, 0.1044, 0.8507], ["O", 0.8573, 0.2502, 0.9012], ["O", 0.8397, 0.1748, 0.6418], ["O", 0.6429, 0.7125, 0.9048], ["O", 0.331, 0.2574, 0.8024], ["O", 0.1231, 0.5797, 0.9095], ["O", 0.3167, 0.1575, 0.6431], ["Lu", 0.9548, 0.3288, 0.7945], ["O", 0.4983, 0.508, 0.9625], ["O", 0.949, 0.0053, 0.9047], ["Lu", 0.9295, 0.137, 0.8703], ["O", 0.4741, 0.1963, 0.7503], ["O", 0.1709, 0.3437, 0.6418], ["O", 0.6316, 0.4736, 0.7841], ["Lu", 0.1483, 0.1479, 0.9311], ["O", 0.2908, 0.4531, 0.8372], ["La", 0.4586, 0.74, 0.9264], ["O", 0.6708, 0.3309, 0.6426], ["O", 0.1587, 0.3165, 0.9629], ["La", 0.2984, 0.2809, 0.746], ["O", 0.5831, 0.5464, 0.841], ["O", 0.6663, 0.3306, 0.9635], ["O", 0.8305, 0.6508, 0.6415], ["O", 0.5774, 0.7566, 0.8003], ["O", 0.9414, 0.5274, 0.7422], ["Lu", 0.6279, 0.7543, 0.8575], ["Lu", 0.5927, 0.7423, 0.7458], ["Lu", 0.115, 0.1624, 0.6674], ["O", 0.9863, 0.486, 0.9651], ["O", 0.2446, 0.7947, 0.7532], ["Lu", 0.0417, 0.3711, 0.9314], ["O", 0.7471, 0.2473, 0.7078], ["O", 0.2446, 0.0462, 0.9029], ["O", 0.0029, 0.9942, 0.964], ["O", 0.4212, 0.7339, 0.8719], ["O", 0.5139, 0.0119, 0.9657], ["O", 0.8493, 0.8251, 0.8397], ["La", 0.6659, 0.0395, 0.6769], ["O", 0.3333, 0.6824, 0.6403], ["O", 0.672, 0.8433, 0.6417], ["Lu", 0.0313, 0.6639, 0.9395], ["O", 0.2132, 0.8098, 0.8479], ["Lu", 0.659, 0.9869, 0.8004], ["Lu", 0.1621, 0.5497, 0.7453], ["O", 0.3795, 0.5388, 0.7547], ["Lu", 0.2134, 0.7811, 0.8005], ["La", 0.8873, 0.4802, 0.6789], ["O", 0.8156, 0.8276, 0.741], ["La", 0.1667, 0.5544, 0.8582], ["Lu", 0.505, 0.3264, 0.67], ["La", 0.3352, 0.2938, 0.8592], ["Lu", 0.526, 0.2354, 0.7987], ["O", 0.0186, 0.7618, 0.6908], ["La", 0.8042, 0.7926, 0.6767], ["O", 0.3083, 0.6597, 0.9645], ["O", 0.0959, 0.0541, 0.7515], ["La", 0.0345, 0.855, 0.8721], ["O", 0.1571, 0.3066, 0.899], ["O", 0.0622, 0.3134, 0.7526], ["O", 0.9455, 0.3135, 0.8424], ["O", 0.9991, 0.9774, 0.6406], ["O", 0.4839, 0.9925, 0.6409], ["O", 0.0166, 0.7856, 0.7957], ["O", 0.9209, 0.0567, 0.6945], ["Lu", 0.7115, 0.367, 0.741], ["O", 0.6361, 0.3099, 0.9037], ["Lu", 0.7662, 0.3367, 0.8648], ["Lu", 0.4479, 0.5199, 0.8023], ["O", 0.5516, 0.2236, 0.8451], ["La", 0.0058, 0.7786, 0.7407], ["Lu", 0.8299, 0.8411, 0.9353], ["Lu", 0.7938, 0.622, 0.8174], ["O", 0.6654, 0.4655, 0.7023], ["O", 0.8479, 0.1832, 0.9625], ["O", 0.7346, 0.2555, 0.785], ["O", 0.8817, 0.5489, 0.8492], ["O", 0.9056, 0.7086, 0.9105], ["O", 0.5001, 0.9818, 0.9113], ["La", 0.4548, 0.9721, 0.862], ["O", 0.0277, 0.5337, 0.6396], ["O", 0.5, 0.4896, 0.6429], ["O", 0.888, 0.0942, 0.7916], ["O", 0.3257, 0.1652, 0.9627], ["La", 0.3631, 0.5537, 0.6776], ["O", 0.6388, 0.962, 0.7507], ["Lu", 0.6819, 0.175, 0.9341], ["O", 0.3086, 0.3027, 0.6946], ["O", 0.571, 0.7469, 0.6999], ["O", 0.1915, 0.598, 0.6991]]}, "definitions": "The barrier for holes is the channel's valence edge less the insulator's, and that for electrons is the insulator's conduction edge less the channel's. By our own rule, the glass's valence edge passes over one filled level for every 20 anions, which in oxides usually puts it 0.2 to 0.7 eV under the highest, and with nitrogen can put it further. Its conduction edge passes over up to as many empty levels that are spread over fewer than ten atoms.", "notes_on_the_results": {"caveats": ["Half or more of this design's stacks partly crystallised, so its mean barriers aren't those of a wholly amorphous insulator."]}, "run_times": ["r²SCAN and HSE06 on the channel's crystal (8 atoms): 8 s on 16 vCPUs (Intel Xeon).", "melt, quench and vibrations of the glass with PET-MAD, 6 runs (95 atoms): 1,425 to 1,650 s each on 4 vCPUs (AMD EPYC).", "r²SCAN relaxation of the glass in the DFT code, 6 runs (95 atoms): 229 to 767 s each on 16 vCPUs (AMD EPYC, Intel Xeon).", "levels of the glass in the DFT code, once with HSE06 and twice with dielectric-dependent PBE0, 6 runs (95 atoms): 422 to 898 s each on 16 vCPUs (AMD EPYC).", "melt and quench of the insulator on the channel with PET-MAD, 10 runs (270 atoms): 1,257 to 2,794 s each on 16 vCPUs (AMD EPYC).", "r²SCAN relaxation of the stack in the DFT code, 10 runs (366 atoms): 261 to 1,275 s each on 16 vCPUs (AMD EPYC, Intel Xeon)."]}